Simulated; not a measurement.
{"formula": "RhPt2", "space_group": "Immm", "property": "relaxed structure and formation energy", "method": {"name": "r²SCAN", "program": "dft", "known_error": "On alloys and other crystals with few anions or none in our tests, it missed measured formation enthalpies by 0.05 eV per atom and volumes by 1.5% on average. Its competing phases and elements may have used any of our builds. Put on one zero, their energies agreed within 0.13 meV per atom in nine of ten, but about one magnetic run in fifty ended in another state."}, "notes": ["A learned potential took the relaxation's first steps, and DFT finished it. No distortion of lower symmetry was looked for, except any that an order of spins or orbitals brings, so the crystal may be unstable against one.", "The values with spin–orbit coupling rest on a further run, with no atom moved and the spins started along c. All the others leave it out.", "The hull is built from a list of measured and predicted phases of these elements, in the same method. Most of those were relaxed by a learned potential and then loosely by DFT, which in a few left the potential's cell as it was.", "In our tests the cohesive energies of 22 transition metals missed by 0.4 eV per atom on average, and a compound carries its elements' errors in proportion.", "The states at the Fermi level are averaged over about 0.1 eV.", "The formation energy is relative to fcc Rh and fcc Pt.", "Our list of phases has no other structure of this formula, so none was compared.", "The magnetic orders were compared without spin–orbit coupling, which is strong on Rh, and can change which is lowest.", "r²SCAN can give a metal moments that are too large, or that the real one lacks, and can choose the wrong order."], "caution": "Some of these results are doubtful; see the notes after them.", "structure": {"cell": {"a": 2.757, "b": 3.919, "c": 8.287}, "sites": [["Rh", "2a", 0, 0, 0], ["Pt", "4i", 0, 0, 0.3351]], "relaxed_in": "r²SCAN", "before_relaxation": {"source": "a calculated one from the Alexandria database", "space_group": "Immm", "cell": {"a": 2.775, "b": 3.926, "c": 8.346}, "sites": [["Rh", "2a", 0, 0, 0], ["Pt", "4i", 0, 0, 0.3347]]}}, "values": {"formation_energy_eV_per_atom": -0.028, "energy_above_hull_meV_per_atom": 0, "cohesive_energy_eV_per_atom": 5.63, "band_gap_eV": 0.0, "states_at_fermi_level_per_eV_per_atom": 1.1, "unenhanced_sommerfeld_coefficient_mJ_per_K2_per_mol_of_atoms": 2.6, "density_g_per_cm3": 18.29, "volume_Å3_per_atom": 14.92, "magnetic_order": "ferromagnetic", "kind_of_order_is_decided_in_this_method": true, "net_moment_μB_per_formula_unit": 2.03, "formation_energy_with_spin_orbit_eV_per_atom": -0.028, "band_gap_with_spin_orbit_eV": 0.0, "states_at_fermi_level_with_spin_orbit_per_eV_per_atom": 1.27, "dimensions_of_bonding": 3, "is_polar": false, "nearest_neighbours_Å": {"Pt–Pt": 2.73, "Rh–Rh": 2.76}, "neighbours": {"Rh": "2 Rh at 2.76 Å and 10 Pt (8 at 2.76 and 2 at 2.78 Å) [cuboctahedron]", "Pt": "7 Pt (1 at 2.73, 2 at 2.76 and 4 at 2.78 Å) and 5 Rh (4 at 2.76 and 1 at 2.78 Å) [cuboctahedron]"}, "lowest_mixture_of_other_formulas": [{"formula": "RhPt3", "space_group": "I4/mmm", "share_of_atoms": 0.667, "formation_energy_eV_per_atom": -0.025, "structure_is_from": "the Materials Project"}, {"formula": "RhPt", "space_group": "I4_1/amd", "share_of_atoms": 0.333, "formation_energy_eV_per_atom": -0.029, "structure_is_from": "Alexandria"}], "energy_above_that_mixture_meV_per_atom": -2}, "notes_on_the_results": {"notes": ["The relaxed crystal is itself among the listed phases, one from Alexandria.", "Spin–orbit coupling's change in the states at the Fermi level is so large that it may come from a sharp peak in the density of states, and is then unreliable."]}, "run_times": {"relaxation_and_ground_state": ["The learned potential PET-MAD, first guess at the structure, which DFT may not use (3 atoms): 17 s on 4 vCPUs (AMD EPYC).", "r²SCAN single point, 8 runs (spin-polarised): from 6 s (3 atoms, 192 k-points) to 2.0 min (12 atoms, 1,152 k-points) on 4 vCPUs, summing to 4.0 min.", "r²SCAN relaxation, 2 runs (spin-polarised, 5 steps): 11 s (3 atoms, 960 k-points) and 25 s (12 atoms, 220 k-points) on 4 vCPUs (Intel Xeon 6975P-C).", "r²SCAN relaxation, 2 runs (spin-polarised): 4 s (3 atoms, 4,608 k-points, 5 steps) and 5 s (12 atoms, 1,152 k-points, 4 steps) on one H100 GPU.", "r²SCAN single point, 6 runs (light settings): from 8 s (3 atoms, 960 k-points) to 25 s (6 atoms, 512 k-points, spin-polarised) on 4 vCPUs, summing to 86 s.", "r²SCAN single point, 2 runs (6 atoms, 2,304 k-points, spin-polarised): 18 to 19 s each on 16 vCPUs (AMD EPYC).", "r²SCAN single point (12 atoms, 240 k-points, spin-polarised, light settings): 56 s on 4 vCPUs (Intel Xeon 6975P-C).", "r²SCAN relaxation, 4 runs (6 atoms, spin-polarised): from 9 s (420 k-points, 5 steps) to 29 s (2,304 k-points, 4 steps) on 16 vCPUs, summing to 66 s.", "r²SCAN single point with band energies (3 atoms, 4,608 k-points, bands at 711 k-points, spin-polarised): 19 s on 4 vCPUs (AMD EPYC 9R45).", "r²SCAN single point with density of states (3 atoms, 3,087 k-points, spin-polarised): 36 s on 4 vCPUs (Intel Xeon Platinum 8488C).", "r²SCAN+SOC single point with density of states (3 atoms, 3,087 k-points): 95 s on 16 vCPUs (Intel Xeon).", "Together these used 86 vCPU-minutes and 9 s of an H100."]}}